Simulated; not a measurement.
{"formula": "Mn3Fe2O8", "space_group": "C2/m", "property": "magnetocrystalline anisotropy and orbital moments", "method": {"name": "r²SCAN with spin–orbit coupling, by second variation with a local stand-in for r²SCAN's exchange–correlation kernel in the spins' response", "program": "dft", "known_error": "On insulators with first-row d³ or high-spin d⁵ ions in our tests, it missed the measured anisotropy by up to 0.35 meV per magnetic atom."}, "notes": ["The finest k-mesh has 2,400 points, with 84 empty bands and a smearing of 0.1 eV.", "The remaining notes are on the crystal's structure and ground state.", "In our tests on oxides, the gap in r²SCAN with a U missed measured ones by 0.5 eV on average, and was about as often too wide as too narrow.", "r²SCAN+U can choose the wrong magnetic order, or give one to a crystal that really has none."], "caution": "Some of these results are doubtful; see the notes after them.", "structure": {"cell": {"a": 9.936, "b": 5.691, "c": 4.916, "beta": 102.58}, "sites": [["Mn", "2a", 0, 0, 0], ["Mn", "4h", 0, 0.2553, 0.5], ["Fe", "4i", 0.2888, 0, 0.8884], ["O", "4i", 0.0998, 0, 0.3739], ["O", "4i", 0.3958, 0, 0.5984], ["O", "8j", 0.1135, 0.2263, 0.8698]], "relaxed_in": "r²SCAN+U (U = 1.7 eV on Mn and 2.5 eV on Fe)", "starting_structure": "a calculated one from the Alexandria database"}, "values": {"anisotropy_constant_MJ_per_m3": null}, "ground_state": {"method": "r²SCAN+U", "program": "dft", "energy_above_hull_meV_per_atom": 73, "magnetic_order": "ferrimagnetic"}, "notes_on_the_results": {"notes": ["None of the figures below is given as a value, since r²SCAN loses the gap that the crystal has in its ground state.", "Spin–orbit coupling is added to the collinear state by second variation. In r²SCAN the spin moments within atomic spheres are Mn1 2.75, Mn2 2.70, Fe −3.54, O2 −0.05, O3 −0.12 μB. This calculation leaves out the U, so its moments and gap differ from the ground state's. The net spin moment gives μ₀M = 0.09 T. The magnetic atoms are taken to be those of Mn1, Mn2 and Fe.", "The easiest direction comes out as [1 0 0.72]. Spins along b cost 0.153 meV per magnetic atom more, and along [−0.08 0 1], the hardest, 0.203. The barrier between the first two is K = 0.91 MJ/m³.", "Orbital moments within atomic spheres, in second variation, with the spins along [1 0 0.72] and then along b, and positive where parallel to the atom's spin: Mn1 −0.013 and −0.014; Mn2 −0.015 and −0.013; Fe 0.063 and 0.035 μB.", "In the calculated order, spins are parallel out to 2.91 Å, and opposed in all of the Fe–Mn1 pairs at 3.04 Å and in none of the Fe–Fe pairs at 3.20 Å. An element's sites are numbered as they come in the structure. The real crystal's pattern can be another.", "The remaining notes are on the crystal's structure and ground state.", "Another structure of this formula, one built by analogy with a form of Co₂Mn₃O₈, in space group Pmn2_1, lies 30 meV per atom below the crystal."]}, "run_times": {"this_property": ["r²SCAN single point with force-theorem magnetic anisotropy, 3 runs (13 atoms, spin-polarised): from 21 s (135 k-points) to 3.5 min (300 k-points, 2,400-point k-mesh for the non-self-consistent bands) on 16 vCPUs (Intel Xeon), summing to 5.2 min.", "pymatgen, Ewald sums of magnetic dipoles: 1 s on 4 vCPUs (AMD EPYC).", "Together these used 84 vCPU-minutes."]}}